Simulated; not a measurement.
{"material": "amorphous SiO₂/largely crystalline HfO₂ with an oxide layer of 75% Sm and 25% Ga", "family": "dipole layers between amorphous silica and largely crystalline hafnia", "design": {"dopant": "Sm", "codopant": "Ga", "share": 25}, "added_cations_1e14_per_cm2": {"Ga": 1.81, "Sm": 5.44}, "method": "Learned potentials made this structure. NEP89 quenched the two films, and PET-MAD relaxed them, and then, with every mass set to 25 u, melted the middle of the stack at 5000 K, held it at 3200 K for 4.5 ps, cooled it to 1400 K in 9 ps and then to 100 K, and relaxed it. r²SCAN in our DFT code at 500 eV (PAW, Γ point, dipole correction) then relaxed it for up to 12 steps, towards 0.12 eV/Å. Atoms tagged 0 stayed where the potentials put them, and those tagged 2 moved as one body. The undoped stacks' and crystalline oxides' values were calculated beforehand in our DFT code, with the same PAW files. A threshold shift is the vacuum step of a blank, which is the same stack with a layer of HfO₂, less this stack's. The learned potential is poor for open 4f shells, so it melted Y in place of Sm, and only the DFT relaxation tells the two apart. There Sm is trivalent, with its 4f electrons held in the core, so their levels are left out of the gap.", "check_against_measurements": "This method missed its check: for six elements, differences between mean shifts were 0.32 V off, where 0.25 was allowed and predicting no change gives 0.44. That supports a large change's direction, and not its size. The other quantities are unchecked. No measured shift was compared for Ga. No measured shift was compared for Sm.", "limits": "There is no silicon channel, gate metal or fixed charge, and the layer was put at the interface by hand. The potentials have no explicit long-range electrostatics. PET-MAD's energies favour large dipoles more than r²SCAN's do, so it probably exaggerates differences between layers. The slab's free faces can set its gap. The melt's height is fixed by an assumed volume for each oxide, which the added thickness mostly repeats.", "note": "This is one small glass. Its step scatters from glass to glass by 0.6 to 1.2 V, depending on the layer, so only the mean of many is a prediction. A state's shares are as our DFT code divides it among the atoms, and another division would give other shares.", "caution": "Some of these results are doubtful; see the notes after them.", "zero_of_the_shifts": "The blank only adds HfO₂ to HfO₂, which should shift nothing, yet its vacuum step lies 0.26 ± 0.05 V from that of the stack with no layer, for an unknown cause. So the zero of these shifts is unsure by about that much, and those from the blank were mostly more negative than the measured ones.", "threshold_shift_of_all_cells_V": {"mean": -0.354, "standard_error": 0.072, "cells": 126, "mean_from_the_stack_with_no_layer": -0.102}, "r2SCAN": {"vacuum_step_hafnia_less_silica_eV": 0.138, "slab_gap_eV": 3.89, "highest_filled_state_shares": {"O": 0.95, "Si": 0.0, "Hf": 0.05, "Sm": 0.0, "Ga": 0.0}, "lowest_empty_state_shares": {"O": 0.69, "Si": 0.19, "Hf": 0.02, "Sm": 0.07, "Ga": 0.02}, "threshold_shift_V": -1.154, "largest_force_left_eV_per_angstrom": 0.081, "dopants": {"Ga": {"effective_coordination_number": 3.93, "oxygen_bond_angstrom": 1.85, "share_of_its_oxygens_on_Si": 0.14, "share_of_its_oxygens_on_Hf": 0.57}, "Sm": {"effective_coordination_number": 5.42, "oxygen_bond_angstrom": 2.338, "share_of_its_oxygens_on_Si": 0.36, "share_of_its_oxygens_on_Hf": 0.55}}, "Si_O_Si_bridges": 44, "oxygens_on_one_Si": 8, "O_O_bonds": 0}, "structure_from_the_learned_potentials": {"cell_angstrom": [10.5, 10.5, 29.0], "elements": "O Si O O O Si Si Si Si O O Si O O O O Si O O O O O O Si O Si O O O O O Si O O O O Si O O Si O O Si O Si Si O O O Si Si Si Si O Si Si O Si O O O Si Si O O O O O O O O O O Hf O O O Hf Hf Hf O O O Hf O O O O Hf Hf Hf Hf O Hf Hf O O O O O Hf Hf O O O Hf Hf Hf O O O O O O O Hf O O O O O O O Hf O O Hf Hf Hf O O Hf O O O O Hf O O O O O O Hf O Sm O Sm Sm O O O O Sm O O O O O Sm Ga Sm O Ga", "tags": "10011101111111000001100011010111011110101011100001010001110100000111000122221112212121111111212211222121222122221112111221121212211122112211221211111111111111111111", "positions_angstrom": [[4.453, 9.688, 11.922], [4.524, 10.298, 5.737], [1.972, 4.996, 6.283], [3.203, 10.412, 9.749], [8.888, 4.054, 10.864], [3.696, 3.035, 11.862], [3.104, 3.962, 6.854], [9.223, 5.003, 13.951], [5.718, 8.989, 11.166], [0.5, 8.57, 10.443], [9.328, 4.58, 15.507], [0.275, 9.327, 11.895], [3.085, 1.546, 11.805], [7.34, 6.132, 9.965], [4.598, 0.019, 7.375], [3.506, 0.895, 5.074], [0.924, 6.164, 6.748], [7.426, 4.479, 6.13], [9.435, 8.549, 8.447], [0.149, 5.368, 13.211], [7.096, 9.785, 11.59], [1.912, 10.171, 6.679], [0.801, 6.593, 8.318], [9.848, 1.529, 6.082], [9.356, 8.094, 16.038], [7.836, 3.478, 11.921], [3.828, 8.836, 5.513], [7.604, 1.889, 11.617], [4.62, 3.964, 6.186], [1.654, 3.599, 14.407], [4.822, 5.724, 10.2], [10.426, 7.563, 9.313], [3.237, 8.404, 8.032], [4.681, 3.047, 13.162], [6.599, 4.607, 11.913], [2.49, 5.997, 14.056], [3.118, 10.498, 11.382], [7.57, 10.186, 7.33], [6.614, 2.612, 15.097], [2.565, 8.672, 6.557], [9.663, 0.066, 11.839], [9.697, 3.078, 6.488], [5.004, 2.839, 14.774], [5.973, 7.455, 11.764], [6.177, 5.977, 11.05], [2.15, 1.126, 5.957], [9.974, 0.565, 7.395], [9.91, 5.659, 6.364], [6.497, 2.114, 6.718], [4.662, 4.403, 9.266], [7.138, 0.727, 6.147], [8.224, 0.425, 11.17], [8.919, 4.444, 6.836], [8.658, 4.427, 8.455], [4.135, 9.626, 8.66], [8.686, 5.254, 9.817], [5.402, 9.056, 9.563], [1.731, 4.778, 13.324], [6.092, 4.233, 8.332], [1.8, 9.892, 12.105], [2.488, 2.455, 6.853], [8.942, 10.105, 8.213], [6.124, 3.7, 6.789], [1.508, 7.546, 6.074], [8.492, 1.073, 5.302], [9.765, 6.377, 10.17], [8.509, 0.339, 9.591], [10.287, 8.427, 13.126], [3.309, 4.565, 8.319], [6.03, 0.002, 5.201], [0.724, 1.404, 5.224], [4.434, 3.237, 10.4], [3.643, 2.669, 22.108], [5.393, 3.786, 22.389], [0.146, 5.196, 21.907], [5.386, 5.157, 23.858], [3.657, 3.914, 18.259], [7.029, 10.386, 19.711], [7.179, 5.257, 19.7], [7.146, 1.203, 23.499], [7.143, 10.446, 21.917], [8.791, 4.032, 20.289], [1.892, 10.406, 23.871], [5.26, 2.528, 18.706], [7.14, 7.92, 22.1], [5.392, 9.186, 20.341], [3.341, 1.379, 18.588], [5.492, 6.488, 19.555], [2.11, 7.867, 17.786], [3.764, 10.218, 19.778], [0.265, 5.732, 19.836], [1.821, 2.829, 18.733], [3.631, 5.197, 21.908], [9.066, 2.736, 18.745], [8.896, 3.784, 22.392], [8.89, 5.159, 23.859], [2.347, 8.73, 15.862], [5.406, 3.972, 20.23], [8.898, 10.407, 23.869], [5.393, 10.407, 23.872], [5.39, 9.037, 22.399], [3.759, 5.408, 19.697], [3.64, 10.445, 21.915], [3.786, 6.42, 17.607], [0.145, 2.67, 22.11], [3.636, 6.448, 23.493], [1.893, 3.787, 22.396], [0.157, 10.09, 19.573], [0.145, 10.447, 21.911], [0.139, 7.921, 22.103], [5.397, 2.35, 23.919], [1.885, 7.6, 23.922], [1.633, 2.703, 16.773], [2.144, 6.573, 19.642], [5.366, 1.173, 20.105], [3.644, 1.2, 23.499], [7.056, 3.739, 18.195], [8.838, 6.497, 19.833], [6.948, 8.895, 18.26], [1.896, 2.349, 23.926], [5.391, 7.597, 23.921], [7.387, 6.302, 17.802], [8.286, 1.382, 19.832], [7.138, 6.45, 23.488], [0.334, 1.606, 19.275], [7.136, 5.196, 21.903], [5.489, 7.583, 17.728], [8.891, 9.038, 22.395], [0.145, 1.198, 23.499], [8.66, 3.573, 13.325], [1.458, 9.903, 17.99], [8.747, 7.911, 18.295], [7.147, 2.67, 22.105], [8.886, 7.599, 23.92], [1.339, 6.382, 16.616], [1.988, 4.094, 20.306], [1.889, 9.038, 22.396], [3.638, 7.92, 22.109], [8.883, 2.071, 16.819], [4.888, 4.33, 15.498], [1.89, 5.158, 23.87], [8.894, 2.35, 23.926], [8.824, 9.177, 20.218], [0.139, 6.451, 23.493], [0.159, 4.224, 18.488], [1.001, 7.521, 14.769], [6.179, 7.311, 15.813], [2.801, 4.817, 16.173], [7.03, 5.016, 16.014], [8.076, 6.129, 13.956], [0.215, 7.7, 18.756], [1.969, 9.387, 20.335], [2.507, 4.173, 12.012], [2.539, 0.383, 16.356], [9.326, 9.951, 17.963], [6.321, 1.057, 17.759], [7.948, 10.337, 15.306], [0.466, 0.44, 15.392], [4.121, 1.691, 15.453], [7.691, 8.214, 14.551], [7.276, 1.292, 16.221], [10.468, 2.571, 15.367], [3.996, 9.0, 18.11], [9.62, 10.01, 16.172]]}, "structure_after_r2SCAN": {"cell_angstrom": [10.5, 10.5, 29.0], "elements": "O Si O O O Si Si Si Si O O Si O O O O Si O O O O O O Si O Si O O O O O Si O O O O Si O O Si O O Si O Si Si O O O Si Si Si Si O Si Si O Si O O O Si Si O O O O O O O O O O Hf O O O Hf Hf Hf O O O Hf O O O O Hf Hf Hf Hf O Hf Hf O O O O O Hf Hf O O O Hf Hf Hf O O O O O O O Hf O O O O O O O Hf O O Hf Hf Hf O O Hf O O O O Hf O O O O O O Hf O Sm O Sm Sm O O O O Sm O O O O O Sm Ga Sm O Ga", "tags": "10011101111111000001100011010111011110101011100001010001110100000111000122221112212121111111212211222121222122221112111221121212211122112211221211111111111111111111", "positions_angstrom": [[4.449, 9.624, 11.907], [4.524, 10.298, 5.737], [1.972, 4.996, 6.283], [3.191, 10.386, 9.745], [8.907, 4.031, 10.817], [3.857, 2.925, 11.754], [3.104, 3.962, 6.854], [9.525, 4.915, 13.791], [5.729, 8.955, 11.152], [0.525, 8.574, 10.411], [9.736, 4.508, 15.328], [0.267, 9.304, 11.869], [3.118, 1.491, 11.788], [7.323, 6.106, 9.949], [4.598, 0.019, 7.375], [3.506, 0.895, 5.074], [0.924, 6.164, 6.748], [7.426, 4.479, 6.13], [9.435, 8.549, 8.447], [0.391, 5.236, 12.943], [7.105, 9.763, 11.562], [1.912, 10.171, 6.679], [0.801, 6.593, 8.318], [9.848, 1.529, 6.082], [9.592, 7.98, 15.961], [7.902, 3.45, 11.918], [3.828, 8.836, 5.513], [7.627, 1.869, 11.599], [4.62, 3.964, 6.186], [1.951, 3.513, 14.186], [4.826, 5.63, 10.252], [10.425, 7.564, 9.308], [3.237, 8.404, 8.032], [4.924, 2.892, 12.971], [6.678, 4.595, 11.938], [2.715, 5.946, 13.85], [3.122, 10.446, 11.38], [7.57, 10.186, 7.33], [6.902, 2.488, 14.868], [2.565, 8.672, 6.557], [9.678, 0.058, 11.814], [9.697, 3.078, 6.488], [5.3, 2.754, 14.582], [5.996, 7.427, 11.742], [6.194, 5.928, 11.068], [2.15, 1.126, 5.957], [9.974, 0.565, 7.395], [9.91, 5.659, 6.364], [6.497, 2.114, 6.718], [4.675, 4.356, 9.255], [7.138, 0.727, 6.147], [8.231, 0.413, 11.162], [8.919, 4.444, 6.836], [8.658, 4.427, 8.455], [4.135, 9.626, 8.66], [8.683, 5.253, 9.814], [5.405, 9.044, 9.547], [1.972, 4.72, 13.133], [6.092, 4.233, 8.332], [1.801, 9.844, 12.109], [2.488, 2.455, 6.853], [8.942, 10.105, 8.213], [6.124, 3.7, 6.789], [1.508, 7.546, 6.074], [8.492, 1.073, 5.302], [9.744, 6.394, 10.162], [8.514, 0.336, 9.583], [10.232, 8.369, 13.043], [3.309, 4.565, 8.319], [6.03, 0.002, 5.201], [0.724, 1.404, 5.224], [4.553, 3.078, 10.264], [3.969, 2.508, 21.979], [5.719, 3.625, 22.26], [0.473, 5.035, 21.778], [5.713, 4.996, 23.729], [3.968, 3.751, 18.11], [7.368, 10.235, 19.601], [7.478, 5.114, 19.59], [7.472, 1.042, 23.369], [7.47, 10.285, 21.788], [9.143, 3.903, 20.15], [2.218, 10.246, 23.741], [5.564, 2.386, 18.582], [7.467, 7.759, 21.97], [5.719, 9.029, 20.21], [3.621, 1.22, 18.488], [5.79, 6.331, 19.453], [2.404, 7.709, 17.719], [4.102, 10.081, 19.68], [0.536, 5.575, 19.721], [2.114, 2.682, 18.578], [3.958, 5.036, 21.778], [9.384, 2.608, 18.606], [9.223, 3.624, 22.263], [9.216, 4.998, 23.73], [2.808, 8.529, 15.757], [5.71, 3.817, 20.106], [9.225, 10.246, 23.74], [5.72, 10.246, 23.743], [5.717, 8.876, 22.27], [4.058, 5.243, 19.574], [3.966, 10.284, 21.786], [4.079, 6.283, 17.536], [0.472, 2.509, 21.98], [3.963, 6.287, 23.364], [2.22, 3.626, 22.266], [0.464, 9.941, 19.456], [0.471, 10.286, 21.782], [0.466, 7.76, 21.973], [5.723, 2.189, 23.789], [2.212, 7.439, 23.793], [1.892, 2.53, 16.605], [2.431, 6.396, 19.536], [5.696, 1.02, 19.963], [3.971, 1.039, 23.369], [7.365, 3.603, 18.087], [9.122, 6.36, 19.72], [7.245, 8.768, 18.138], [2.222, 2.188, 23.797], [5.718, 7.436, 23.791], [7.669, 6.191, 17.713], [8.581, 1.263, 19.677], [7.465, 6.289, 23.359], [0.642, 1.451, 19.12], [7.462, 5.035, 21.774], [5.778, 7.458, 17.636], [9.218, 8.877, 22.266], [0.472, 1.038, 23.37], [8.855, 3.494, 13.232], [1.674, 9.687, 17.83], [9.04, 7.771, 18.174], [7.474, 2.51, 21.976], [9.213, 7.439, 23.79], [1.589, 6.31, 16.499], [2.319, 3.904, 20.173], [2.216, 8.877, 22.267], [3.965, 7.76, 21.979], [9.168, 2.011, 16.657], [5.189, 4.256, 15.244], [2.216, 4.997, 23.74], [9.221, 2.189, 23.796], [9.136, 9.033, 20.097], [0.466, 6.291, 23.363], [0.49, 4.091, 18.345], [1.273, 7.524, 14.651], [6.442, 7.191, 15.711], [3.059, 4.674, 16.024], [7.354, 4.915, 15.866], [8.374, 6.03, 13.794], [0.5, 7.544, 18.669], [2.292, 9.243, 20.186], [2.748, 4.129, 11.822], [2.951, 0.195, 16.274], [9.582, 9.85, 17.874], [6.575, 0.954, 17.553], [8.298, 10.307, 15.151], [0.8, 0.132, 15.215], [4.418, 1.642, 15.291], [7.938, 8.174, 14.355], [7.566, 1.227, 16.061], [10.76, 2.332, 15.077], [4.29, 8.899, 17.99], [9.904, 9.882, 16.098]]}, "notes_on_the_results": {"known_limit": "Where our DFT code holds a lanthanide's 4f shell in the core, it uses pslibrary's PAW files with an added f projector. That projector was set by agreement with VASP, so a repeat in VASP isn't wholly independent. "}, "run_times": ["melt and quench of 2 cells with the learned potential PET-MAD, 64 runs (164 atoms): 3,313 to 5,301 s each on 4 vCPUs (AMD EPYC, Intel Xeon).", "r²SCAN relaxation in our DFT code, 128 runs (164 atoms): 157 to 1,051 s each on 16 vCPUs (AMD EPYC, Intel Xeon).", "HSE06 single point in our DFT code, 4 runs (164 atoms): 526 to 1,251 s each on 16 vCPUs (AMD EPYC, Intel Xeon)."]}